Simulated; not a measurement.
{"formula": "BaZnS2", "space_group": "Pnma", "property": "dielectric response", "method": {"name": "r²SCAN perturbation theory for the field, and r²SCAN+rVV10 finite displacements for the vibrations, at 0 K", "program": "dft", "known_error": "In our tests against measurements, in r²SCAN, electronic permittivities of main-group and closed-shell compounds were typically 4% too high (65 crystals)."}, "notes": ["The indices and the reflectance, at normal incidence, hold well below the gap and above the vibrations, and the polarisability is by Clausius and Mossotti's relation. A single permittivity is a mean over directions, and the single index and the reflectance follow from the mean electronic permittivity. The principal indices are listed lowest first, and the birefringence is their spread.", "Tensors have x along a and y in the plane of a and b, and a Born tensor is that of the atom at its site's listed position, with a row for each direction of the field. An element's sites are numbered in the structure's order.", "The listed frequencies are harmonic, at Γ and transverse, with each degenerate set given once. Stability away from Γ wasn't calculated.", "The remaining notes are on the crystal's structure and ground state.", "The gap in r²SCAN+rVV10 is typically 20 to 30% too narrow, by our tests."], "caution": "Some of these results are doubtful; see the notes after them.", "values": {"static_permittivity": null, "electronic_permittivity": 5.29, "ionic_permittivity": null, "refractive_index": 2.3, "principal_refractive_indices": [2.276, 2.288, 2.333], "birefringence": 0.058, "reflectance_below_the_gap": 0.155, "electronic_polarisability_Å3_per_formula_unit": 13.7, "static_permittivity_tensor": null, "electronic_permittivity_tensor": [[5.18, 0, 0], [0, 5.44, 0], [0, 0, 5.23]], "born_charges_e": [{"site": "Ba", "mean": 2.69, "tensor": [[2.51, 0, 0.07], [0, 2.66, 0], [0.02, 0, 2.88]]}, {"site": "Zn", "mean": 2.1, "tensor": [[2.12, 0, -0.01], [0, 2.26, 0], [-0.03, 0, 1.93]]}, {"site": "S1", "mean": -2.41, "tensor": [[-2.95, 0, -0.55], [0, -1.88, 0], [-0.14, 0, -2.39]]}, {"site": "S2", "mean": -2.38, "tensor": [[-1.68, 0, -0.01], [0, -3.05, 0], [-0.04, 0, -2.42]]}], "infrared_active_frequencies_cm-1": [29, 76, 79, 90, 100, 102, 116, 163, 165, 172, 180, 212, 260, 273, 292, 298, 380], "permittivity_that_each_adds": null, "other_optical_frequencies_cm-1": [17, 54, 55, 67, 72, 72, 77, 79, 88, 96, 96, 100, 122, 125, 145, 145, 165, 173, 174, 180, 238, 266, 273, 274, 279, 280, 295, 385], "highest_polar_longitudinal_frequency_cm-1": 388}, "structure": {"cell": {"a": 7.008, "b": 4.023, "c": 13.862}, "sites": [["Ba", "4c", 0.2316, 0.25, 0.1272], ["Zn", "4c", 0.2569, 0.25, 0.8617], ["S", "4c", 0.0125, 0.25, 0.7454], ["S", "4c", 0.2553, 0.25, 0.4494]], "relaxed_in": "r²SCAN+rVV10", "starting_structure": "a calculated one from the Open Quantum Materials Database"}, "ground_state": {"method": "r²SCAN+rVV10", "program": "dft", "energy_above_hull_meV_per_atom": 27, "magnetic_order": "none"}, "notes_on_the_results": {"notes": ["The static permittivity is too unsure to count as a result. It rests on a polar vibration so soft, at 29 cm⁻¹, that a small error in the forces would change it by more than a fifth. As calculated, the static permittivity would be 50.4 along a, 11.4 along b and 11.3 along c, with a mean of 24.4. The polar vibrations' mean frequency, weighted by what each adds and taken over inverse squares, is only roughly 35 cm⁻¹.", "The lowest optical vibration's kinetic energy is 78% Ba and 14% S, and the highest one's 90% S.", "The lowest vibration at Γ, at 17 cm⁻¹, is too near zero to tell whether the crystal would distort.", "The structure's symmetry forbids piezoelectricity."]}, "run_times": {"this_property": ["r²SCAN+rVV10 finite-difference Γ-point phonons with their ground state (16 atoms, 48 k-points): 7 s on one H100 GPU.", "r²SCAN DFPT permittivity and Born charges with their ground state (16 atoms, 48 k-points, further k-points of its own for the field's response): 26 s on 16 vCPUs (AMD EPYC).", "Together these used 6.9 vCPU-minutes and 7 s of an H100."]}}